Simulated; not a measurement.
{"formula": "ZnWO4", "space_group": "P2/c", "property": "core-level binding energy in X-ray photoemission", "of": {"line": "W 4f7/2"}, "method": {"name": "HSE06 without the valence electrons' spin–orbit coupling, with a core electron taken out of one atom in a supercell of 48 atoms, and the valence electrons relaxed (ΔSCF)", "program": "dft", "known_error": "In our tests without moments, this calculation in HSE06 put 15 measured lines of elements past Ti too low by 0.4 to 2.8 eV, so only differences between one element's crystals should be set against measurements."}, "notes": ["The hole leaves the supercell charged. The DFT code adds 0.53 eV for its periodic images, with the electrons' permittivity of 4.6 to 5.3 that it gives in r²SCAN.", "Counted from the valence band's top, an energy tells as much of that top as of the atom's charge, and a spectrum that is counted from the Fermi level would lie higher.", "The energies are the calculation's own, with no measured line to set their scale. In the supercell, the DFT code's search for a lower state of the electrons was off. Satellites, vibrations and surfaces are left out.", "The remaining notes are on the crystal's structure and ground state.", "In a wide-gap oxide of Ti, V, Nb, Ta, Mo or W, the gap in r²SCAN is typically 0 to 15% below the measured edge of absorption, by our tests."], "caution": "The crystal's structure or ground state is in some doubt; see the notes after the results.", "structure": {"cell": {"a": 4.675, "b": 5.725, "c": 4.912, "beta": 90.56}, "sites": [["Zn", "2e", 0, 0.1795, 0.25], ["W", "2f", 0.5, 0.683, 0.25], ["O", "4g", 0.2438, 0.124, 0.5969], ["O", "4g", 0.2832, 0.394, 0.0635]], "relaxed_in": "r²SCAN", "starting_structure": "a measured one from the Crystallography Open Database"}, "values": {"binding_energy_from_the_valence_band_top_eV": 32.26, "counted_from": "the valence band's top"}, "ground_state": {"method": "r²SCAN", "program": "dft", "energy_above_hull_meV_per_atom": 0, "magnetic_order": "none"}, "notes_on_the_results": {"notes": ["The same calculation in plain r²SCAN gives 33.30 eV. Part of that difference is the core's own, and alike in all of the element's crystals.", "The remaining notes are on the crystal's structure and ground state.", "Learned potentials relaxed some other structures of this formula and put them higher, and DFT didn't calculate them, so one may still be lower."]}, "run_times": {"this_property": ["HSE06 single point (12 atoms, 32 k-points): 10 s on 16 vCPUs (AMD EPYC).", "r²SCAN DFPT permittivity and Born charges with their ground state (12 atoms, 72 k-points, further k-points of its own for the field's response): 13 s on 4 vCPUs (Intel Xeon 6975P-C).", "pydefect, image-charge correction: 2 s on 4 vCPUs (AMD EPYC).", "HSE06 ΔSCF core-level binding energy from a ground state and a spin-polarised core-hole run (48 atoms, 2×2×2 k-mesh): 7.9 min on 16 vCPUs (AMD EPYC).", "r²SCAN single point (12 atoms, 32 k-points): 4 s on 4 vCPUs (AMD EPYC).", "r²SCAN ΔSCF core-level binding energy from a ground state and a spin-polarised core-hole run (48 atoms, 2×2×2 k-mesh): 34 s on 16 vCPUs (AMD EPYC).", "Together these used 2.3 vCPU-hours."]}}